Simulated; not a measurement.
{"formula": "CoPt3O6", "space_group": "Cmmm", "property": "electric field gradients and quadrupole couplings", "method": {"name": "r²SCAN+U (U = 2.3 eV on Co)", "program": "dft", "known_error": "In our tests on 74 crystals, none a known magnet or with a U, 83 quadrupole couplings lay typically 10% from the measured ones, but small ones can be far off, and in four salts with nearly degenerate d orbitals Fe's Mössbauer splittings were mostly 1.6 to 3 times too large."}, "notes": ["The gradients are for atoms at rest. Vzz is the tensor's principal value of largest size. A coupling is the size of eQVzz/h, for the isotope's tabulated quadrupole moment Q (Stone, IAEA, INDC(NDS)-0833, 2021). A site's number counts its element's sites in the structure's order.", "Spin–orbit coupling is left out, which can move the gradients at and beside Pt. In our tests it moved some heavy elements' by next to nothing, and Bi's in Bi₂Se₃ by over half.", "The gradients are those of the magnetic state, whose order, uneven filling of the orbitals or slight distortion can give a site a gradient or an asymmetry that the structure's symmetry forbids. Where it makes a site's atoms differ, the largest is given. An NQR line leaves out the hyperfine field of that order, which would split it.", "The remaining notes are on the crystal's structure and ground state.", "In our tests on oxides, the gap in r²SCAN with a U missed measured ones by 0.5 eV on average, and was about as often too wide as too narrow.", "r²SCAN+U can choose the wrong magnetic order, or give one to a crystal that really has none."], "caution": "Some of these results are doubtful; see the notes after them.", "structure": {"cell": {"a": 7.067, "b": 9.928, "c": 3.187}, "sites": [["Co", "2a", 0, 0, 0], ["Pt", "2b", 0.5, 0, 0], ["Pt", "4f", 0.25, 0.25, 0.5], ["O", "4j", 0, 0.1482, 0.5], ["O", "8p", 0.2133, 0.3725, 0]], "relaxed_in": "r²SCAN+U (U = 2.3 eV on Co)", "starting_structure": "a calculated one from the Materials Project"}, "values": {"sites": {"Co": {"Vzz_1e21_V_per_m2": 7.97, "asymmetry": 0.08, "Vzz_axis": "along a", "isotope": "59Co", "quadrupole_coupling_size_MHz": 80.9, "highest_NQR_line_MHz": 17.3}, "Pt1": {"Vzz_1e21_V_per_m2": null}, "Pt2": {"Vzz_1e21_V_per_m2": null}, "O1": {"Vzz_1e21_V_per_m2": -12.5, "asymmetry": 0.55, "isotope": "17O", "quadrupole_coupling_size_MHz": 7.73, "highest_NQR_line_MHz": 2.2}, "O2": {"Vzz_1e21_V_per_m2": -10.7, "asymmetry": 0.22, "isotope": "17O", "quadrupole_coupling_size_MHz": 6.65, "highest_NQR_line_MHz": 1.98}}}, "ground_state": {"method": "r²SCAN+U", "program": "dft", "energy_above_hull_meV_per_atom": 0, "magnetic_order": "antiferromagnetic"}, "notes_on_the_results": {"notes": ["In 10²¹ V/m², Vzz comes out as −5.97 (asymmetry 0.70) at Pt1 and +9.44 (asymmetry 0.88) at Pt2. That isn't given as a value, since it's what is left of large parts that cancel, on which our codes have disagreed.", "By Löwdin's projections, Co's d orbitals hold 7.21 electrons, and dxy + dx²−y² − (dxz + dyz)/2 − dz² is +0.11, with z along the axis of Vzz. These counts move charge from anions to cations, so they compare only between sites with like neighbours, and to about 0.03 electron. A positive imbalance makes Vzz more positive, but uneven p orbitals, which aren't counted, often outweigh it.", "Where the asymmetry is near 1, Vzz's sign and axis say little.", "The remaining notes are on the crystal's structure and ground state.", "The electrons with a U may settle in several states, and this is the lowest that a search found in this cell."]}, "run_times": {"this_property": ["r²SCAN+U single point with electric field gradients (20 atoms, 180 k-points, spin-polarised): 13 s on 16 vCPUs (AMD EPYC).", "r²SCAN+U single point (20 atoms, 180 k-points, spin-polarised): 17 s on 16 vCPUs (AMD EPYC).", "Together these used 8.0 vCPU-minutes."]}}